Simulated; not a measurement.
{"formula": "NaBrO3", "space_group": "P2_13", "property": "relaxed structure and ground state", "method": {"name": "vdW-DF3-opt2", "program": "VASP 6.6.1", "in_general": "The crystal is relaxed with density functional theory in VASP, a plane-wave PAW code, using vdW-DF3-opt2, a nonlocal van der Waals functional, with spin. DFT starts from a learned potential's guess (PET-MAD or PET-OMat) where that lies near the starting structure, and from the starting structure too where the guess goes far. A few collinear magnetic orders are tried wherever a moment survives, and the relaxation keeps the starting symmetry unless such an order lowers it. All this is at 0 K, for perfectly ordered crystals, without zero-point energy, spin–orbit coupling or a Hubbard U. VASP gives the energies, forces and stresses, and our own optimiser moves the atoms and the cell, with the stress corrected for the finite cutoff."}, "values": {"volume_Å3_per_atom": 14.76, "density_g_per_cm3": 3.4, "formation_energy_eV_per_atom": -0.68, "band_gap_eV": 4.38, "least_direct_gap_eV": 4.38, "magnetic_order": "none"}, "structure": {"cell": {"a": 6.658}, "sites": [["Na", "4a", 0.0774, 0.0774, 0.0774], ["Br", "4a", 0.4031, 0.4031, 0.4031], ["O", "12b", 0.0084, 0.2175, 0.4001]], "relaxed_in": "vdW-DF3-opt2", "starting_structure": "a measured one from the Crystallography Open Database", "before_relaxation": {"space_group": "P2_13", "cell": {"a": 6.707}, "sites": [["Na", "4a", 0.0775, 0.0775, 0.0775], ["Br", "4a", 0.4067, 0.4067, 0.4067], ["O", "12b", 0.0085, 0.2118, 0.4036]]}}, "measured": ["Measured at an unlisted temperature: a = 6.707 Å (Abrahams and Bernstein, Acta Crystallographica B 33, 3601, 1977; COD 2106225). The relaxed volume is 2.2% smaller. In the measured cell, the relaxed fractional coordinates put every atom within 0.05 Å of its measured place."], "notes_on_the_results": {"notes": ["Relaxed NaBrO₃: space group P2_13, 20 atoms in the primitive cell, 14.76 Å³ per atom, 3.40 g/cm³", "Neighbours: Na has 6 O (3 at 2.39 and 3 at 2.47 Å) [NaO₆ octahedron, angles 81 to 106°]. Br has 3 O at 1.69 Å [BrO₃ trigonal pyramid]. O has 1 Br at 1.69 Å and 2 Na at 2.39 and 2.47 Å.", "Formation energy: −0.680 eV per atom, from bcc Na (space group Im-3m), solid Br₂ (space group Cmce) and O₂ molecules.", "Magnetism: no moments survive from a start with parallel spins.", "Band gap (vdW-DF3-opt2): 4.38 eV, direct, at a point near k = (0.4, 0, 0). The valence bands are as high at a point near k = (0.37, 0.03, 0.23), to within 0.01 eV. Here k is in the reciprocal axes of the conventional cell."]}, "run_times": {"this_calculation": ["VASP, vdW-DF3-opt2 single point, 2 runs (20 atoms): 30 s (5×5×5 k-mesh) and 36 s (3×3×3 k-mesh, spin-polarised, light settings) on 32 vCPUs.", "The learned potential PET-OMat, finite-difference Hessian to precondition DFT's relaxation (20 atoms): 10 s on 4 vCPUs (AMD EPYC).", "VASP, vdW-DF3-opt2 relaxation (20 atoms, 3×3×3 k-mesh, 4 steps): 71 s on 32 vCPUs (AMD EPYC).", "VASP, vdW-DF3-opt2 single point with band energies (20 atoms, 32 k-points, bands at 60 k-points): 66 s on 32 vCPUs (Intel Xeon).", "Together these used 1.8 vCPU-hours."]}}